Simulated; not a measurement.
{"formula": "La2MgMnO6", "space_group": "C2/m", "property": "refractive index and optical absorption", "method": {"name": "r²SCAN+U by independent particles, moved to HSE06's gap, without excitons, local fields, phonons or spin–orbit coupling", "program": "dft", "known_error": "We have no test on magnets, and in our tests on 54 other crystals with direct gaps over 1.2 eV, it missed the refractive index measured below the gap by 3% on average."}, "notes": ["In a magnet one shift for all transitions is crude, and those within an ion's own shell, which colour many such crystals, are missing. r²SCAN+U misplaces the f levels of La, so the transitions from or to them are unreliable.", "The onsets share the error of HSE06's gap. In our tests on 44 magnetic insulators of 3d metals, HSE06 missed the measured gap, mostly an edge of absorption, by 0.7 eV on average, and was usually too wide.", "The remaining notes are on the crystal's structure and ground state.", "In our tests on oxides, the gap in r²SCAN with a U missed measured ones by 0.5 eV on average, and was about as often too wide as too narrow.", "r²SCAN+U can choose the wrong magnetic order, or give one to a crystal that really has none."], "structure": {"cell": {"a": 9.481, "b": 5.462, "c": 5.527, "beta": 125.37}, "sites": [["La", "4i", 0.2496, 0, 0.7446], ["Mg", "2a", 0, 0, 0], ["Mn", "2d", 0, 0.5, 0.5], ["O", "4i", 0.2595, 0, 0.1898], ["O", "8j", 0.0376, 0.2573, 0.2979]], "relaxed_in": "r²SCAN+U (U = 1.7 eV on Mn)", "starting_structure": "a calculated one from the Alexandria database"}, "values": {"refractive_index_at_long_wavelengths": 2.19, "electronic_permittivity": 4.78, "refractive_index_at_589_nm": 2.25, "refractive_index_at_589_nm_by_polarisation": {"at 51° from a": 2.24, "at 37° from b": 2.24, "at 3° from c": 2.27}, "birefringence_at_long_wavelengths": 0.034, "birefringence_at_589_nm": 0.035, "abbe_number": 26, "onset_of_direct_absorption_at_1_per_μm_eV": 4.38, "onset_above_band_gap_eV": 0.3, "onset_of_direct_absorption_at_10_per_μm_eV": 4.55, "direct_absorption_at_589_nm_per_μm": 0, "efficiency_of_an_ideal_solar_cell_0.5_μm_thick_by_direct_absorption_percent": 0.0}, "ground_state": {"method": "r²SCAN+U", "program": "dft", "energy_above_hull_meV_per_atom": 0, "magnetic_order": "antiferromagnetic"}, "notes_on_the_results": {"notes": ["Every transition is moved up by 1.17 eV, which makes the least direct gap 4.24 eV, as in HSE06. The band gap in HSE06 is 4.08 eV, and without phonons nothing is absorbed between the two.", "The transition across r²SCAN+U's least direct gap is forbidden or nearly so: its Kane energy 2|p|²/m is under 0.01 eV. The first transition at that point whose mean Kane energy is 1 eV or more lies 2.23 eV higher.", "Some polarisation reaches 1 per μm at 4.35 eV, and at 4.44 eV all of them do, a spread of 0.09 eV. The first polarisation lies at 23° from c and the last at 29° from b, 88° apart.", "Up to 11 eV, the mean ε₂, smoothed, has peaks of 4.3 at 5.2 eV, 6.3 at 7.1 eV and 6.9 at 9.4 eV."]}, "run_times": {"this_property": ["HSE06 single point (20 atoms, 32 k-points, spin-polarised): 33 s on 16 vCPUs (AMD EPYC).", "r²SCAN+U single point with independent-particle optics, 2 runs (20 atoms, 192 k-points, spin-polarised): 80 s (1 k-point for the optics, 88 empty bands) and 51 min (112 empty bands) on 16 vCPUs (AMD EPYC).", "Together these used 14 vCPU-hours."]}}